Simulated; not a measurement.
{"formula": "CsAlSe2", "space_group": "C2/c", "property": "relaxed structure and formation energy", "method": {"name": "r²SCAN+rVV10", "program": "dft"}, "notes": ["A learned potential took the relaxation's first steps, and DFT finished it. No distortion of lower symmetry was looked for, except any that an order of spins or orbitals brings, so the crystal may be unstable against one.", "The hull is built from a list of measured and predicted phases of these elements, in the same method. Most of those were relaxed by a learned potential and then loosely by DFT, which in a few left the potential's cell as it was.", "The formation energy is relative to bcc Cs, fcc Al and trigonal Se.", "The gap in r²SCAN+rVV10 is typically 20 to 30% too narrow, by our tests."], "structure": {"cell": {"a": 7.638, "b": 12.567, "c": 6.033, "beta": 113.18}, "sites": [["Cs", "4e", 0, 0.1429, 0.25], ["Al", "4e", 0, 0.5025, 0.25], ["Se", "8f", 0.1865, 0.3954, 0.0971]], "relaxed_in": "r²SCAN+rVV10", "before_relaxation": {"source": "a calculated one, made by putting other elements into a structure from the Materials Project or the Crystallography Open Database and relaxing it with the learned potential PET-OMat", "space_group": "C2/c", "cell": {"a": 7.972, "b": 12.96, "c": 6.115, "beta": 112.5}, "sites": [["Cs", "4e", 0, 0.1423, 0.25], ["Al", "4e", 0, 0.5026, 0.25], ["Se", "8f", 0.1811, 0.3988, 0.095]]}}, "values": {"formation_energy_eV_per_atom": -1.388, "energy_above_hull_meV_per_atom": 0, "cohesive_energy_eV_per_atom": 3.87, "band_gap_eV": 3.43, "gap_is_direct": false, "least_direct_gap_eV": 3.46, "density_g_per_cm3": 3.97, "volume_Å3_per_atom": 33.27, "magnetic_order": "none", "dimensions_of_bonding": 3, "is_polar": false, "nearest_neighbours_Å": {"Al–Se": 2.39, "Cs–Se": 3.74}, "neighbours": {"Cs": "8 Se at 3.74 to 3.81 Å", "Al": "4 Se at 2.39 Å [AlSe₄ tetrahedron, angles 102 to 115°]", "Se": "2 Al at 2.39 Å (78° apart) and 4 Cs at 3.74 to 3.81 Å"}, "shortest_distances_of_other_pairs_Å": {"Al–Al": 3.02}, "lowest_mixture_of_other_formulas": [{"formula": "Cs4Al2Se5", "space_group": "P-1", "share_of_atoms": 0.688, "formation_energy_eV_per_atom": -1.422, "structure_is_by_analogy": true}, {"formula": "Al2Se3", "space_group": "Pnma", "share_of_atoms": 0.312, "formation_energy_eV_per_atom": -0.996, "structure_is_by_analogy": true}], "energy_above_that_mixture_meV_per_atom": -99}, "notes_on_the_results": {"notes": ["Through its 4 Se, Al shares edges with 2 Al. That count leaves out Cs.", "The Al₂Se₃ in the mixture lies 5 meV per atom below a measured form, which is in space group Cc (COD 2310488).", "An estimate puts this formula's other structure higher. It rests on a stored DFT result in the DFT code's r²SCAN, shifted by a fit to the scale of the DFT code's r²SCAN+rVV10. Only the shift depends on a structure that a learned potential relaxed. The nearest is in space group Pna2_1, and is estimated to lie about 105 meV per atom higher.", "The relaxed crystal is itself among the listed phases, one from OQMD.", "No moments survive from a start with parallel spins.", "The band gap is indirect, from a point near k = (0, 0.5, 0) to Γ. At their nearest, the two edges' k-points lie 0.25 Å⁻¹ apart. The least direct gap lies at Γ. Here k is in the reciprocal axes of the conventional cell."], "on_the_method": {"known_error": "On compounds with a large volume per atom in our tests, it missed measured formation enthalpies by 0.06 eV per atom and volumes by 1.7% on average. Its competing phases and elements may have used any of our builds. Put on one zero, their energies agreed within 0.13 meV per atom in nine of ten, but about one magnetic run in fifty ended in another state."}}, "run_times": {"relaxation_and_ground_state": ["The learned potential PET-MAD, first guess at the structure, which DFT may not use (8 atoms): 18 s on 4 vCPUs (Intel Xeon).", "r²SCAN+rVV10 single point, 2 runs (8 atoms): 10 s (150 k-points) and 16 s (36 k-points, spin-polarised) on 4 vCPUs.", "r²SCAN+rVV10 relaxation (8 atoms, 36 k-points, 6 steps): 26 s on 4 vCPUs (Intel Xeon Platinum 8259CL).", "r²SCAN+rVV10 single point with band energies, 2 runs (8 atoms, 36 k-points): 11 s (bands at 98 k-points) and 11 s (bands at 20 k-points) on 4 vCPUs (Intel Xeon).", "Together these used 6.1 vCPU-minutes."]}}